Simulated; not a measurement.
{"formula": "NaYbP2S6", "space_group": "P-1", "property": "relaxed structure and ground state", "method": {"name": "r²SCAN+D4", "program": "dft", "in_general": "The crystal is relaxed with density functional theory in a plane-wave PAW code, using r²SCAN+D4, with spin. That is r²SCAN, a meta-GGA functional, with the D4 correction for dispersion forces. DFT starts from a learned potential's guess (PET-MAD or PET-OMat) where that lies near the starting structure, and from the starting structure too where the guess goes far. A few collinear magnetic orders are tried wherever a moment survives, and the relaxation keeps the starting symmetry unless such an order lowers it. All this is at 0 K, for perfectly ordered crystals, without zero-point energy, spin–orbit coupling or a Hubbard U. D4 adds an attraction between pairs of atoms, whose strength goes by their elements, their numbers of neighbours and their estimated charges, and a term for triples. For many elements the pairs' strength can change abruptly with the number of neighbours, which put steps of up to 40 meV per atom in the energies of their measured crystals as we scaled the cells. Such steps turned up with Be, Na, Mg, K, Ca, Cr, Mn, Fe, Co, Ni, Rb, Sr, Tc, Ru, Pd, In, Sn, Cs, Ba, Eu, Re, Os, Tl and Pb, though seldom with some of them. Smaller ones, of up to about 7 meV per atom, also turned up with some of the other elements, most often Mo and W.", "caveats": ["r²SCAN binds trivalent Yb too weakly, by about 0.6 eV for each Yb atom beyond its usual error, and divalent YbCl₂ by 0.4, in our tests against measurement. It also puts Yb's filled 4f levels too high, which narrows the gap of a compound of divalent Yb or closes it.", "The ground state's runs didn't search the filling of the open d or f shell, so a state of lower energy, perhaps with a gap, may have been missed."]}, "notes": ["r²SCAN binds trivalent Yb too weakly, by about 0.6 eV for each Yb atom beyond its usual error, and divalent YbCl₂ by 0.4, in our tests against measurement. It also puts Yb's filled 4f levels too high, which narrows the gap of a compound of divalent Yb or closes it.", "The dispersion term of r²SCAN+D4 can change abruptly with an atom's number of neighbours. As we scaled measured crystals' cells, this put steps of up to 18 meV per atom in the energies of some with Na. We didn't check this crystal or its elements' references for such a step. One could make its cell and energy wrong."], "values": {"volume_Å3_per_atom": 22.02, "density_g_per_cm3": 3.4, "formation_energy_eV_per_atom": -0.989, "band_gap_eV": 0.0, "magnetic_order": "ferromagnetic", "net_spin_moment_μB_per_formula_unit": 0.99, "largest_atomic_spin_moment_μB": 0.68}, "structure": {"cell": {"a": 6.863, "b": 7.067, "c": 9.101, "alpha": 87.31, "beta": 87.73, "gamma": 88.43}, "sites": [["Na", "2i", 0.0344, 0.1038, 0.2222], ["Yb", "2i", 0.4781, 0.6188, 0.2469], ["P", "2i", 0.1504, 0.5368, 0.5296], ["P", "2i", 0.4336, 0.8897, 0.9353], ["S", "2i", 0.1466, 0.5312, 0.7511], ["S", "2i", 0.2026, 0.795, 0.0607], ["S", "2i", 0.2007, 0.7917, 0.4303], ["S", "2i", 0.3317, 0.3336, 0.4471], ["S", "2i", 0.3546, 0.3176, 0.0635], ["S", "2i", 0.369, 0.0173, 0.7408]], "relaxed_in": "r²SCAN+D4", "starting_structure": "a measured one from the Crystallography Open Database", "before_relaxation": {"space_group": "P-1", "cell": {"a": 6.824, "b": 7.037, "c": 9.107, "alpha": 87.17, "beta": 87.62, "gamma": 88.3}, "sites": [["Na", "2i", 0.0317, 0.1023, 0.2323], ["Yb", "2i", 0.4727, 0.6186, 0.2441], ["P", "2i", 0.15, 0.536, 0.5269], ["P", "2i", 0.4341, 0.8913, 0.9355], ["S", "2i", 0.153, 0.5268, 0.7489], ["S", "2i", 0.2023, 0.7959, 0.059], ["S", "2i", 0.2029, 0.7916, 0.4293], ["S", "2i", 0.3329, 0.3335, 0.4425], ["S", "2i", 0.3536, 0.3193, 0.0595], ["S", "2i", 0.3762, 0.0191, 0.7402]]}}, "measured": ["Measured at an unlisted temperature: a = 6.824 Å, b = 7.037 Å, c = 9.107 Å, α = 87.17°, β = 87.62° and γ = 88.30° (Goh et al., Journal of Solid State Chemistry 160, 195, 2001; COD 1526108). The relaxed volume is 1.0% larger. In the measured cell, the relaxed fractional coordinates put every atom within 0.10 Å of its measured place."], "notes_on_the_results": {"notes": ["Relaxed NaYbP₂S₆: space group P-1, 20 atoms in the primitive cell, 22.02 Å³ per atom, 3.40 g/cm³", "Neighbours: Na has 8 S at 2.85 to 3.59 Å [1 more S at 4.18 Å]. Yb has 8 S at 2.76 to 3.16 Å. P1 and P2 have 3 S at 2.01 to 2.04 Å and 1 P at 2.23 Å. S1 and S6 have 1 P at 2.01 Å, 1 Yb at 2.76 to 2.81 Å and 1 Na at 2.85 to 2.92 Å. S2 has 1 P at 2.03 Å, 1 Yb at 2.82 Å and 2 Na at 2.88 and 3.14 Å. S3 has 1 P at 2.01 Å, 1 Yb at 2.78 Å and 2 Na at 3.06 and 3.59 Å. S4 has 1 P at 2.03 Å, 2 Yb at 2.83 and 3.16 Å and 1 Na at 3.44 Å. S5 has 1 P at 2.04 Å, 2 Yb at 2.93 and 3.03 Å and 1 Na at 2.99 Å. The shortest Yb–P distance is 3.37 Å and Na–P 3.57 Å.", "DFT ends in this structure both from the starting structure and from a learned potential's guess.", "Formation energy: −0.989 eV per atom, from bcc Na (space group Im-3m), fcc Yb (space group Fm-3m), black P (space group Cmce; measured enthalpies usually start from red P or else from white P, which lies higher) and orthorhombic S₈ (space group Fddd).", "Magnetism: undecided, since the lowest states are too close to rank with confidence. One has opposed spins and no net moment, and the results here are for another, which is ferromagnetic, with a net moment of 0.99 μB per formula unit (μ₀M = 0.053 T). The moments within atomic spheres, whose radii are about 0.4 of each atom's shortest bond and so grow with it, are Yb 0.68, S3 0.06 μB.", "This is the lowest state found from 17 collinear starts. On the structure relaxed from parallel spins, rougher runs with fewer k-points give the states these energies in meV per Yb, by the share of Yb–Yb pairs that are opposed: parallel, 0; all at 4.85 Å, all at 4.87 Å and 1/3 at 6.86 Å, +0.7; none at 4.85 Å, all at 4.87 Å and all at 6.86 Å, +0.7; all at 4.85 Å, none at 4.87 Å and 2/3 at 6.86 Å, +0.8. The list leaves out further states, from +1.3 up.", "Band gap (r²SCAN+D4): none, or under 0.05 eV, as the valence and conduction bands touch or nearly do. The density of states at the Fermi level, averaged over about 0.1 eV, is 0.53 per eV per atom. Its spin polarisation is 76%, in favour of the minority spin. It is on the verge of being a half-metal, and isn't counted as one: the majority spin has a gap of 3.13 eV, with the Fermi level within 0.05 eV of its lower edge."]}, "run_times": {"this_calculation": ["r²SCAN+D4 single point, 23 runs: from 21 s (20 atoms, 72 k-points, light settings) to 18 min (40 atoms, 36 k-points, spin-polarised, light settings) on 16 vCPUs, summing to 2.4 h.", "r²SCAN+D4 single point, 2 runs (20 atoms, 200 k-points, spin-polarised): 8.7 to 11 min each on 32 vCPUs.", "r²SCAN+D4 relaxation, 2 runs (20 atoms, spin-polarised): 4.4 min (36 k-points, 5 steps) and 28 min (90 k-points, 10 steps) on 16 vCPUs (Intel Xeon).", "r²SCAN+D4 single point, with its SCF unconverged (20 atoms, 200 k-points, spin-polarised): 7.6 min on 16 vCPUs (AMD EPYC).", "r²SCAN+D4 single point with band energies, 3 runs (20 atoms, 200 k-points, spin-polarised): from 4.4 min (bands at 274 k-points) to 10 min (bands at 45 k-points) on 32 vCPUs, summing to 21 min.", "Together these used 71 vCPU-hours."]}}